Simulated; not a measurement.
{"material": "amorphous Si₀.₅Y₀.₅O₁.₅N₀.₁₇ on 4H-SiC", "family": "amorphous insulators on GaN and silicon carbide", "design": {"channel": "4H-SiC", "host": "Si", "guest": "Y", "share": 0.5, "nitrogen": 0.1}, "what": "one cell of amorphous Si₀.₅Y₀.₅O₁.₅N₀.₁₇", "formula": "Y21N7O63Si21", "method": "Quenched from the melt with the learned potential PET-MAD, which also gave the vibrations, and relaxed with its cell in r²SCAN (our DFT code). The gap with vibrations is from one snapshot, so its difference from the gap at rest is noisy. A gap is at Γ. It passes over one filled level for every 20 anions, and up to as many empty ones that are spread over fewer than ten atoms. The optical permittivity is from r²SCAN in VASP.", "check_against_measurements": {"summary": "Barriers for holes were compared with 18 photoemission values from three groups, mostly of simple oxides on GaN. A change of insulator within one group's values was 0.63 eV off, against 1.03 eV for predicting no change, but among the metal oxides alone it was hardly better than predicting no change. Barriers for electrons failed the same check (1.6 eV off, no better than no change), and oxynitrides, the interface's own dipole and the other properties are unchecked.", "properties": {"barrier for holes": {"bar": "missed, with an error in a change of 0.63 eV, where 0.5 was allowed and predicting no change gives 1.03", "least_change_taken_as_resolved": "0.65 eV"}}, "failed": {"barrier for electrons": "an error in a change of 1.63 eV, against a bar of 0.50 and 1.60 for predicting no change"}}, "known_limit": "Against 12 measured cases on GaN and SiC, ten of this method's conduction edges were within about 0.8 eV, as often high as low. MgO's was about 3 eV too low, and that of an oxide of Al and Ti 1.5 eV too high. So a change in the barrier for electrons between insulators was no better than predicting none.", "caveats": ["By our own rule, a cell is partly crystallised if its cations' strongest Bragg peak is over half a perfect crystal's. Glassy ones have 0.15 to 0.4 of it, and some lie between.", "The hybrid's gaps of these glasses can miss those of real films by about 2 eV either way. Silica's is 9.9 eV against a measured 8.9 (Afanas'ev and Stesmans, 2000), and MgO's barriers on GaN are 2.3 eV for holes and 0.1 for electrons, against a measured 1.2 and 2.8 (Supardan and colleagues, 2019)."], "quench_ps": 14.4, "partly_crystallised": false, "density_g_cm3": 3.83, "optical_permittivity_zz": 3.166, "gap_ev": {"r2scan": 4.602, "hse06": 5.537, "dielectric_dependent_pbe0": 6.854, "dielectric_dependent_pbe0_with_vibrations": 6.456}, "cations": {"Si": {"anions_around": 4.0, "median_bond_angstrom": 1.641}, "Y": {"anions_around": 6.429, "median_bond_angstrom": 2.328}}, "largest_force_left_ev_angstrom": 0.052, "structure_from_learned_potential": {"lattice_angstrom": [[11.561, 0.0, 0.0], [0.0, 11.561, 0.0], [0.0, 0.0, 11.561]], "sites_fractional": [["O", 0.8119, 0.8145, 0.9294], ["O", 0.4955, 0.8454, 0.421], ["O", 0.6311, 0.9004, 0.8152], ["Si", 0.8316, 0.1489, 0.9521], ["O", 0.1914, 0.7516, 0.2367], ["Y", 0.2372, 0.429, 0.8681], ["Y", 0.5431, 0.0914, 0.0858], ["O", 0.3371, 0.5477, 0.3831], ["Y", 0.236, 0.9531, 0.5121], ["O", 0.0143, 0.641, 0.7289], ["O", 0.2793, 0.8016, 0.0325], ["O", 0.4157, 0.3751, 0.7838], ["N", 0.6533, 0.2414, 0.1961], ["O", 0.4816, 0.3906, 0.5694], ["O", 0.777, 0.2069, 0.8292], ["Y", 0.4153, 0.6506, 0.5041], ["Si", 0.4304, 0.2436, 0.8345], ["Y", 0.6816, 0.1086, 0.3543], ["O", 0.4871, 0.2551, 0.966], ["Y", 0.2866, 0.4643, 0.2418], ["O", 0.468, 0.9962, 0.9369], ["Si", 0.7579, 0.9345, 0.8718], ["Si", 0.311, 0.753, 0.1649], ["Si", 0.5014, 0.3853, 0.0344], ["O", 0.6256, 0.0165, 0.5209], ["O", 0.122, 0.3514, 0.9881], ["O", 0.8264, 0.9832, 0.7584], ["O", 0.9751, 0.6686, 0.4983], ["Si", 0.1164, 0.257, 0.2819], ["O", 0.0326, 0.4493, 0.4867], ["N", 0.4851, 0.2139, 0.3494], ["O", 0.6205, 0.6141, 0.4928], ["Si", 0.9464, 0.6733, 0.1942], ["O", 0.3323, 0.0635, 0.398], ["N", 0.7402, 0.0298, 0.986], ["O", 0.1003, 0.3912, 0.2423], ["Y", 0.7575, 0.4008, 0.8538], ["O", 0.8935, 0.1873, 0.5685], ["Si", 0.4805, 0.4604, 0.691], ["N", 0.6396, 0.4213, 0.0268], ["O", 0.7677, 0.7874, 0.4447], ["Si", 0.9346, 0.7004, 0.6315], ["O", 0.3983, 0.8421, 0.2241], ["O", 0.8273, 0.3953, 0.6739], ["O", 0.1131, 0.9269, 0.3551], ["Y", 0.706, 0.8328, 0.1052], ["Si", 0.966, 0.1218, 0.468], ["Si", 0.3599, 0.1539, 0.2962], ["Si", 0.1038, 0.8611, 0.236], ["N", 0.2879, 0.2051, 0.846], ["O", 0.0187, 0.6328, 0.0836], ["O", 0.3708, 0.114, 0.1637], ["Y", 0.2043, 0.7347, 0.7227], ["O", 0.1818, 0.361, 0.6979], ["Si", 0.5505, 0.3177, 0.2721], ["Y", 0.9728, 0.4188, 0.0854], ["O", 0.5994, 0.8016, 0.6075], ["O", 0.0842, 0.1721, 0.1789], ["O", 0.4255, 0.964, 0.6047], ["O", 0.1086, 0.9219, 0.1099], ["O", 0.7948, 0.6774, 0.6437], ["O", 0.6141, 0.47, 0.7321], ["O", 0.2387, 0.614, 0.8654], ["O", 0.9645, 0.0989, 0.9279], ["Y", 0.4585, 0.1955, 0.5417], ["Si", 0.9537, 0.5433, 0.429], ["O", 0.3538, 0.625, 0.1374], ["O", 0.4553, 0.3703, 0.1723], ["O", 0.0864, 0.8163, 0.8946], ["O", 0.2821, 0.1518, 0.622], ["O", 0.9723, 0.8051, 0.2453], ["Y", 0.9942, 0.3403, 0.6295], ["O", 0.2699, 0.7618, 0.5498], ["Si", 0.6982, 0.72, 0.5451], ["O", 0.8044, 0.4344, 0.1919], ["Y", 0.4002, 0.654, 0.9464], ["O", 0.0394, 0.0227, 0.5368], ["O", 0.5524, 0.7828, 0.9953], ["Y", 0.7017, 0.5747, 0.2919], ["O", 0.9659, 0.8363, 0.6317], ["O", 0.5971, 0.734, 0.2428], ["O", 0.8178, 0.5133, 0.4331], ["Y", 0.7298, 0.1322, 0.6647], ["Y", 0.9371, 0.8742, 0.4416], ["O", 0.6583, 0.2342, 0.5228], ["N", 0.608, 0.9642, 0.2308], ["Si", 0.5285, 0.8517, 0.2808], ["O", 0.4082, 0.8154, 0.8217], ["Y", 0.6847, 0.423, 0.5452], ["O", 0.897, 0.5015, 0.9242], ["O", 0.9772, 0.5837, 0.2958], ["O", 0.6, 0.4264, 0.3435], ["O", 0.1951, 0.9254, 0.7025], ["O", 0.87, 0.0528, 0.3885], ["Si", 0.2092, 0.2232, 0.7185], ["Si", 0.7331, 0.3386, 0.1141], ["Y", 0.3452, 0.0113, 0.7802], ["Si", 0.1689, 0.8811, 0.9874], ["O", 0.8107, 0.6837, 0.164], ["Si", 0.5377, 0.9106, 0.5426], ["O", 0.4001, 0.4655, 0.9811], ["Y", 0.1324, 0.1611, 0.0013], ["O", 0.5054, 0.1664, 0.7442], ["O", 0.0787, 0.1738, 0.7305], ["O", 0.4092, 0.5803, 0.6859], ["Y", 0.9469, 0.6767, 0.9111], ["Si", 0.5173, 0.8726, 0.8924], ["O", 0.0481, 0.215, 0.4014], ["N", 0.8377, 0.2724, 0.034], ["Y", 0.021, 0.9941, 0.7518], ["O", 0.2592, 0.2605, 0.3056], ["O", 0.2074, 0.9984, 0.9256]]}, "structure_after_r2scan": {"lattice_angstrom": [[11.417, 0.012, -0.132], [0.012, 11.673, 0.135], [-0.132, 0.135, 11.592]], "sites_fractional": [["O", 0.8136, 0.8173, 0.9352], ["O", 0.4981, 0.8506, 0.4234], ["O", 0.6301, 0.9033, 0.8192], ["Si", 0.8318, 0.1494, 0.9556], ["O", 0.1894, 0.7511, 0.2347], ["Y", 0.2346, 0.4319, 0.8646], ["Y", 0.5415, 0.0909, 0.0864], ["O", 0.3352, 0.5477, 0.3778], ["Y", 0.236, 0.9528, 0.5107], ["O", 0.0217, 0.6455, 0.7315], ["O", 0.2795, 0.8034, 0.033], ["O", 0.4151, 0.3778, 0.7857], ["N", 0.6555, 0.2415, 0.197], ["O", 0.4754, 0.3877, 0.5696], ["O", 0.7718, 0.2066, 0.8332], ["Y", 0.4122, 0.6526, 0.4961], ["Si", 0.4297, 0.2452, 0.8345], ["Y", 0.6814, 0.1062, 0.358], ["O", 0.4855, 0.2556, 0.9676], ["Y", 0.2856, 0.4643, 0.2384], ["O", 0.467, 0.9924, 0.9405], ["Si", 0.7592, 0.9373, 0.8764], ["Si", 0.3108, 0.7536, 0.1663], ["Si", 0.4997, 0.3839, 0.0339], ["O", 0.6313, 0.0156, 0.5265], ["O", 0.1251, 0.3507, 0.9868], ["O", 0.8279, 0.9866, 0.7642], ["O", 0.9774, 0.6703, 0.5012], ["Si", 0.115, 0.2587, 0.2803], ["O", 0.0345, 0.452, 0.4905], ["N", 0.4861, 0.2113, 0.3482], ["O", 0.6178, 0.6151, 0.4923], ["Si", 0.9468, 0.6713, 0.1928], ["O", 0.3304, 0.065, 0.3976], ["N", 0.7421, 0.0297, 0.9901], ["O", 0.0984, 0.3928, 0.2414], ["Y", 0.7557, 0.3993, 0.8519], ["O", 0.8922, 0.1828, 0.5601], ["Si", 0.4746, 0.4605, 0.6869], ["N", 0.6385, 0.4208, 0.0248], ["O", 0.7669, 0.7895, 0.4484], ["Si", 0.9373, 0.7015, 0.6326], ["O", 0.3988, 0.8403, 0.2273], ["O", 0.8214, 0.3798, 0.6719], ["O", 0.1118, 0.9235, 0.3521], ["Y", 0.7131, 0.8372, 0.1113], ["Si", 0.9678, 0.1191, 0.4638], ["Si", 0.359, 0.1538, 0.2944], ["Si", 0.1018, 0.8609, 0.2334], ["N", 0.288, 0.2045, 0.8461], ["O", 0.0179, 0.6298, 0.0838], ["O", 0.3661, 0.1157, 0.1621], ["Y", 0.2186, 0.7334, 0.7197], ["O", 0.1775, 0.358, 0.6973], ["Si", 0.5523, 0.3148, 0.2714], ["Y", 0.974, 0.417, 0.0806], ["O", 0.602, 0.7988, 0.611], ["O", 0.0805, 0.1773, 0.1773], ["O", 0.4291, 0.9647, 0.6068], ["O", 0.111, 0.9263, 0.1088], ["O", 0.7974, 0.6702, 0.6442], ["O", 0.6109, 0.4735, 0.7264], ["O", 0.2422, 0.6148, 0.8682], ["O", 0.9663, 0.1028, 0.9317], ["Y", 0.4567, 0.1957, 0.5409], ["Si", 0.955, 0.5477, 0.4321], ["O", 0.3547, 0.6271, 0.1402], ["O", 0.4548, 0.3682, 0.171], ["O", 0.0812, 0.8205, 0.897], ["O", 0.281, 0.1527, 0.6238], ["O", 0.9684, 0.8053, 0.2365], ["Y", 0.9914, 0.3339, 0.6237], ["O", 0.2717, 0.7655, 0.5443], ["Si", 0.698, 0.7179, 0.546], ["O", 0.8072, 0.4334, 0.1892], ["Y", 0.4027, 0.6531, 0.9548], ["O", 0.0428, 0.0206, 0.5341], ["O", 0.5563, 0.7828, 0.0014], ["Y", 0.7003, 0.5713, 0.2874], ["O", 0.9601, 0.8377, 0.6315], ["O", 0.6018, 0.738, 0.2493], ["O", 0.8172, 0.517, 0.4335], ["Y", 0.7333, 0.138, 0.6663], ["Y", 0.9372, 0.8732, 0.4409], ["O", 0.6536, 0.2351, 0.5229], ["N", 0.609, 0.9666, 0.233], ["Si", 0.5317, 0.8535, 0.2843], ["O", 0.4089, 0.8132, 0.8248], ["Y", 0.6795, 0.4223, 0.5429], ["O", 0.8961, 0.5023, 0.9189], ["O", 0.9817, 0.5884, 0.3], ["O", 0.6005, 0.4227, 0.3426], ["O", 0.1986, 0.9209, 0.7013], ["O", 0.8726, 0.0507, 0.3826], ["Si", 0.2076, 0.2217, 0.7189], ["Si", 0.7343, 0.3382, 0.1137], ["Y", 0.3469, 0.012, 0.7788], ["Si", 0.1675, 0.8839, 0.987], ["O", 0.8087, 0.6783, 0.1623], ["Si", 0.5416, 0.9105, 0.5466], ["O", 0.3957, 0.4654, 0.9826], ["Y", 0.1366, 0.161, 0.0038], ["O", 0.5049, 0.1701, 0.7466], ["O", 0.077, 0.1689, 0.728], ["O", 0.3987, 0.5774, 0.6755], ["Y", 0.9457, 0.678, 0.9093], ["Si", 0.5182, 0.8712, 0.897], ["O", 0.0484, 0.2159, 0.3996], ["N", 0.8374, 0.2732, 0.0334], ["Y", 0.0249, 0.9884, 0.7559], ["O", 0.2597, 0.2611, 0.3033], ["O", 0.2044, 0.9993, 0.9204]]}, "run_times": ["r²SCAN and HSE06 on the channel's crystal in our DFT code (8 atoms): 8 s on 16 vCPUs (Intel Xeon).", "melt, quench and vibrations of the glass with PET-MAD, 6 runs (112 atoms): 2,660 to 3,033 s each on 4 vCPUs (AMD EPYC).", "r²SCAN relaxation of the glass in our DFT code, 6 runs (112 atoms): 192 to 630 s each on 16 vCPUs (AMD EPYC, Intel Xeon).", "levels of the glass in our DFT code, once with HSE06 and twice with dielectric-dependent PBE0, 6 runs (112 atoms): 183 to 418 s each on 16 vCPUs (AMD EPYC, Intel Xeon).", "melt and quench of the insulator on the channel with PET-MAD, 10 runs (281 atoms): 940 to 2,729 s each on 16 vCPUs (AMD EPYC, Intel Xeon).", "r²SCAN relaxation of the stack in our DFT code, 10 runs (377 atoms): 200 to 471 s each on 16 vCPUs (AMD EPYC, Intel Xeon)."]}